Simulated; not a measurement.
{"formula": "CaNiGeH", "space_group": "P4/nmm", "property": "relaxed structure and formation energy", "method": {"name": "r²SCAN", "program": "dft", "known_error": "On compounds other than oxides and halides in our tests, it missed measured formation enthalpies by 0.06 eV per atom and volumes by 1.6% on average. Its competing phases and elements may have used one too. Put on one zero, their energies agreed within 0.13 meV per atom in nine of ten, but about one magnetic run in fifty ended in another state."}, "notes": ["A learned potential took the relaxation's first steps, and DFT finished it. No distortion of lower symmetry was looked for, except any that an order of spins or orbitals brings, so the crystal may be unstable against one.", "The hull is built from a list of measured and predicted phases of these elements, in the same method. Most of those were relaxed by a learned potential and then loosely by DFT, which in a few left the potential's cell as it was.", "In our tests the cohesive energies of 22 transition metals missed by 0.4 eV per atom on average, and a compound carries its elements' errors in proportion.", "The states at the Fermi level are averaged over about 0.1 eV.", "The formation energy leaves out zero-point energy, which matters with so much hydrogen.", "Our list of phases has no other structure of this formula, so none was compared."], "values": {"formation_energy_eV_per_atom": -0.571, "energy_above_hull_meV_per_atom": 30, "cohesive_energy_eV_per_atom": 3.81, "band_gap_eV": 0.0, "states_at_fermi_level_per_eV_per_atom": 0.32, "unenhanced_sommerfeld_coefficient_mJ_per_K2_per_mol_of_atoms": 0.75, "density_g_per_cm3": 4.67, "volume_Å3_per_atom": 15.31, "magnetic_order": "none", "dimensions_of_bonding": 3, "is_polar": false, "nearest_neighbours_Å": {"Ca–H": 2.31, "Ni–Ge": 2.32}, "neighbours": {"Ca": "4 H at 2.31 Å and 4 Ge at 3.18 Å", "Ni": "4 Ge at 2.32 Å and 4 Ni at 2.80 Å", "Ge": "4 Ni at 2.32 Å and 4 Ca at 3.18 Å", "H": "4 Ca at 2.31 Å [HCa₄ tetrahedron, angles 105 to 118°]"}, "shortest_distances_of_other_pairs_Å": {"Ca–Ni": 3.36, "Ca–Ca": 3.67, "Ge–Ge": 3.7}, "lowest_mixture_of_other_formulas": [{"formula": "CaNi2Ge2", "space_group": "I4/mmm", "share_of_atoms": 0.625, "formation_energy_eV_per_atom": -0.557, "structure_is_from": "the Materials Project"}, {"formula": "CaH2", "space_group": "Pnma", "share_of_atoms": 0.375, "formation_energy_eV_per_atom": -0.673, "structure_is_from": "the Materials Project"}], "energy_above_that_mixture_meV_per_atom": 30}, "measured": ["Measured at an unlisted temperature: a = 4.004 Å and c = 7.765 Å (Liu et al., Journal of the American Chemical Society, 2012; COD 4118244). The relaxed volume is 1.6% smaller. In the measured cell, the relaxed fractional coordinates put every atom within 0.05 Å of its measured place.", "Measured: volume 15.52 Å³/atom (diffraction)."], "structure": {"origin_choice": 2, "cell": {"a": 3.961, "c": 7.806}, "sites": [["Ca", "2c", 0.25, 0.25, 0.3479], ["Ni", "2a", 0.75, 0.25, 0], ["Ge", "2c", 0.25, 0.25, 0.8452], ["H", "2b", 0.75, 0.25, 0.5]], "relaxed_in": "r²SCAN", "before_relaxation": {"source": "a measured one from the Crystallography Open Database", "space_group": "P4/nmm", "origin_choice": 2, "cell": {"a": 4.004, "c": 7.765}, "sites": [["Ca", "2c", 0.25, 0.25, 0.3493], ["Ni", "2a", 0.75, 0.25, 0], ["Ge", "2c", 0.25, 0.25, 0.8395], ["H", "2b", 0.75, 0.25, 0.5]]}}, "notes_on_the_results": {"notes": ["Through its 4 H, Ca shares edges with 4 Ca, and corners with 4 Ca (Ca–H–Ca 118°). That count leaves out Ni and Ge.", "The formation energy is relative to fcc Ca, ferromagnetic fcc Ni, diamond Ge and H₂ molecules.", "The relaxed crystal is itself among the listed phases, one from the Materials Project, and the Materials Project or the COD lists a sample in its space group.", "No lower state came from starting with parallel or opposed spins. The first, coarse run had moments, which died in the relaxation."]}, "run_times": {"relaxation_and_ground_state": ["r²SCAN single point, 11 runs: from 7 s (8 atoms, 72 k-points, spin-polarised) to 29 s (16 atoms, 196 k-points, spin-polarised, light settings) on 4 vCPUs (AMD EPYC), summing to 3.0 min.", "r²SCAN single point, 2 runs (16 atoms, spin-polarised, light settings): 10 s (147 k-points) and 10 s (150 k-points) on 16 vCPUs (AMD EPYC).", "r²SCAN relaxation, 2 runs (8 atoms, 300 k-points, spin-polarised, 6 steps): 10 to 15 s each on 16 vCPUs (AMD EPYC).", "r²SCAN single point with band energies (8 atoms, 384 k-points, bands at 186 k-points): 15 s on 4 vCPUs (AMD EPYC).", "Together these used 25 vCPU-minutes."]}}